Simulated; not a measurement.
{"formula": "CrZrVO6", "space_group": "P4_2nm", "property": "magnetic ground state among collinear orders", "method": {"name": "r²SCAN+U (U = 1 eV on Cr and 1 eV on V)", "program": "dft", "known_error": "On oxides and halides with a U in our tests, it told rightly whether a magnet has a net moment or is an antiferromagnet in 158 of 184, missed measured ordered moments by 0.3 μB on average, and gave an order to 10 of 11 that really have none. Its competing phases and elements may have used any of our builds. Put on one zero, their energies agreed within 0.13 meV per atom in nine of ten, but about one magnetic run in fifty ended in another state."}, "notes": ["The moments are spins alone, and a site's is that within a sphere whose radius is about 0.4 of its atom's shortest bond.", "A label such as O2 counts that element's sites, in the structure's order.", "In our tests on oxides, the gap in r²SCAN with a U missed measured ones by 0.5 eV on average, and was about as often too wide as too narrow."], "caution": "Some of these results are doubtful; see the notes after them.", "values": {"magnetic_order": "ferromagnetic", "kind_of_order_is_decided_in_this_method": true, "net_moment_μB_per_formula_unit": 3.0, "magnetisation_T": 0.36, "site_moments_μB": {"Cr": 2.33, "V": 0.19, "O2": -0.04}, "list_of_orders": [{"order": "parallel spins", "energy_meV_per_magnetic_atom": 0}, {"order": "spins opposed in all of the Cr–Cr pairs at 4.63 Å and half at 5.58 Å", "energy_meV_per_magnetic_atom": 3.2}, {"order": "spins opposed in none of the Cr–Cr pairs at 4.63 Å and half at 5.58 Å", "energy_meV_per_magnetic_atom": 5.5}, {"order": "spins opposed in half of the Cr–Cr pairs at 4.63 Å and half at 5.58 Å", "energy_meV_per_magnetic_atom": 6.9}]}, "structure": {"cell": {"a": 4.633, "c": 9.026}, "sites": [["Cr", "2a", 0, 0, 0], ["Zr", "2a", 0, 0, 0.3293], ["V", "2a", 0, 0, 0.6629], ["O", "4c", 0.1824, 0.1824, 0.8293], ["O", "4c", 0.1965, 0.1965, 0.5198], ["O", "4c", 0.2086, 0.2086, 0.1618]], "relaxed_in": "r²SCAN+U (U = 1 eV on Cr and 1 eV on V)", "starting_structure": "a calculated one from the Alexandria database"}, "ground_state": {"method": "r²SCAN+U", "program": "dft", "energy_above_hull_meV_per_atom": 104}, "notes_on_the_results": {"notes": ["By their coarse meshes of k-points, the list's energies can be several meV off.", "The pairs that O bridges at over 140° are Cr–O–V at 3.59 Å (140°).", "This is the lowest state found from eight collinear starts. The list's distances and energies, per Cr, are from rougher runs with fewer k-points, on the structure relaxed from parallel spins. With the full k-points, and relaxed only where that promised a gain, the best other state of short period lies 6.1 meV per Cr higher. An order that turns over less often, as with two layers up and two down, or unevenly, as with one spin in four, lies closer to parallel spins, at +3.1 meV per Cr with the full k-points, but isn't counted as the best other state. At least one more order whose period is longer than the shortest in its direction lies closer too, and isn't counted either. The list leaves out further states, from +9.4 up."]}}